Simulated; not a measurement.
{"series": "Ions by the loss of X from As(tBu)X2, in the gas", "what_changes": "the ligand X", "about": "These values are gathered from the members' own records, and the series may have further members that aren't given here. A pair of members is compared in the methods that have both. The methods disagree on it if two put it in opposite orders, each by more than any stated margin, and it's otherwise too close to tell if one is within that margin. Signs are counted likewise. A percentage is null where the mean size is within the margin. Agreement between methods doesn't show that they're right.", "quantities": [{"quantity": "the threshold at 0 K of dissociative attachment, with the electron on what is lost, in eV", "methods_and_checks": ["A threshold is the least energy that an electron has to bring for the parts at rest, with no barrier or resonance calculated, and a negative one means that the step gives out energy. Single points in PySCF, in a triple-zeta basis with diffuse functions (quadruple zeta for CCSD(T)), on ωB97X-D3(BJ) structures, with a shared spin–orbit shift and, unless the value is vertical, zero-point energy. A member may never have been made. Each ion has the lowest form that any start reached. Other isomers weren't searched for, and may lie lower. Thresholds of attachment aren't checked against measurements."], "members": [{"member": "e⁻ + AsH2(tBu) → AsH(tBu) + H⁻ (X = H)", "ωB97M-V": 2.33, "PBE0-D3(BJ)": 2.43, "r²SCAN-D4": 2.35, "B2GP-PLYP-D3(BJ)": 2.52, "CCSD(T)": 2.39}, {"member": "e⁻ + AsMe2(tBu) → AsMe(tBu) + CH3⁻ (X = Me)", "ωB97M-V": 2.7, "PBE0-D3(BJ)": 2.77, "r²SCAN-D4": 2.65, "B2GP-PLYP-D3(BJ)": 2.73, "CCSD(T)": 2.7}, {"member": "e⁻ + As(tBu)Cl2 → As(tBu)Cl + Cl⁻ (X = Cl)", "ωB97M-V": -0.23, "PBE0-D3(BJ)": -0.17, "r²SCAN-D4": -0.22, "B2GP-PLYP-D3(BJ)": -0.2, "CCSD(T)": -0.19}], "agreement": {"margin": 0.05, "all methods": {"on_each_member's_sign": {"agree": 3, "disagree": 0}, "on_each_pair's_order": {"agree": 3, "disagree": 0}}, "PBE0-D3(BJ) against ωB97M-V": {"on_each_member's_sign": {"agree": 3, "disagree": 0}, "on_each_pair's_order": {"agree": 3, "disagree": 0}, "mean_difference": 0.0767, "mean_absolute_difference_as_percent_of_the_mean_size": 4.4, "mean_absolute_difference_in_changes_between_members_as_percent_of_their_mean_size": 1.4}, "r²SCAN-D4 against ωB97M-V": {"on_each_member's_sign": {"agree": 3, "disagree": 0}, "on_each_pair's_order": {"agree": 3, "disagree": 0}, "mean_difference": -0.00667, "mean_absolute_difference_as_percent_of_the_mean_size": 1.5, "mean_absolute_difference_in_changes_between_members_as_percent_of_their_mean_size": 2.4}, "B2GP-PLYP-D3(BJ) against ωB97M-V": {"on_each_member's_sign": {"agree": 3, "disagree": 0}, "on_each_pair's_order": {"agree": 3, "disagree": 0}, "mean_difference": 0.0833, "mean_absolute_difference_as_percent_of_the_mean_size": 4.8, "mean_absolute_difference_in_changes_between_members_as_percent_of_their_mean_size": 5.5}, "CCSD(T) against ωB97M-V": {"on_each_member's_sign": {"agree": 3, "disagree": 0}, "on_each_pair's_order": {"agree": 3, "disagree": 0}, "mean_difference": 0.0333, "mean_absolute_difference_as_percent_of_the_mean_size": 1.9, "mean_absolute_difference_in_changes_between_members_as_percent_of_their_mean_size": 2.0}}}, {"quantity": "the threshold at 0 K of dissociative ionisation, in eV", "methods_and_checks": ["A threshold is the least energy that an electron has to bring for the parts at rest, with no barrier or resonance calculated, and a negative one means that the step gives out energy. Single points in PySCF, in a triple-zeta basis with diffuse functions (quadruple zeta for CCSD(T)), on ωB97X-D3(BJ) structures, with a shared spin–orbit shift and, unless the value is vertical, zero-point energy. A member may never have been made. Each ion has the lowest form that any start reached. Other isomers weren't searched for, and may lie lower. The check that follows covers only the members that are marked as within it. On 16 measured thresholds of dissociative ionisation (of halomethanes, three hydrides and three carbonyls), ωB97M-V is off by a mean of 0.25 eV (2.1%), which passes the limit of 3% that was set beforehand, as do its trends."], "members": [{"member": "e⁻ + AsH2(tBu) → AsH(tBu)⁺ (rearranged) + H + 2 e⁻ (X = H)", "note": "AsH(tBu)⁺ has 1 new As–C contact at a bonding distance (2.23 Å). So this value isn't comparable with an intact ion's.", "ωB97M-V": 10.73, "PBE0-D3(BJ)": 10.63, "r²SCAN-D4": 10.74, "B2GP-PLYP-D3(BJ)": 10.72, "CCSD(T)": 10.87}, {"member": "e⁻ + AsMe2(tBu) → AsMe(tBu)⁺ + CH3 + 2 e⁻ (X = Me)", "ωB97M-V": 10.03, "PBE0-D3(BJ)": 9.95, "r²SCAN-D4": 9.86, "B2GP-PLYP-D3(BJ)": 10.02, "CCSD(T)": 10.16}, {"member": "e⁻ + As(tBu)Cl2 → As(tBu)Cl⁺ + Cl + 2 e⁻ (X = Cl)", "ωB97M-V": 11.15, "PBE0-D3(BJ)": 11.12, "r²SCAN-D4": 11.17, "B2GP-PLYP-D3(BJ)": 11.15, "CCSD(T)": 11.22}], "agreement": {"margin": 0.05, "all methods": {"on_each_member's_sign": {"agree": 3, "disagree": 0}, "on_each_pair's_order": {"agree": 3, "disagree": 0}}, "PBE0-D3(BJ) against ωB97M-V": {"on_each_member's_sign": {"agree": 3, "disagree": 0}, "on_each_pair's_order": {"agree": 3, "disagree": 0}, "mean_difference": -0.07, "mean_absolute_difference_as_percent_of_the_mean_size": 0.7, "mean_absolute_difference_in_changes_between_members_as_percent_of_their_mean_size": 6.2}, "r²SCAN-D4 against ωB97M-V": {"on_each_member's_sign": {"agree": 3, "disagree": 0}, "on_each_pair's_order": {"agree": 3, "disagree": 0}, "mean_difference": -0.0467, "mean_absolute_difference_as_percent_of_the_mean_size": 0.6, "mean_absolute_difference_in_changes_between_members_as_percent_of_their_mean_size": 17.0}, "B2GP-PLYP-D3(BJ) against ωB97M-V": {"on_each_member's_sign": {"agree": 3, "disagree": 0}, "on_each_pair's_order": {"agree": 3, "disagree": 0}, "mean_difference": -0.00667, "mean_absolute_difference_as_percent_of_the_mean_size": 0.1, "mean_absolute_difference_in_changes_between_members_as_percent_of_their_mean_size": 0.9}, "CCSD(T) against ωB97M-V": {"on_each_member's_sign": {"agree": 3, "disagree": 0}, "on_each_pair's_order": {"agree": 3, "disagree": 0}, "mean_difference": 0.113, "mean_absolute_difference_as_percent_of_the_mean_size": 1.1, "mean_absolute_difference_in_changes_between_members_as_percent_of_their_mean_size": 6.2}}}, {"quantity": "the threshold at 0 K of dissociative attachment, with the electron on what remains, in eV", "methods_and_checks": ["A threshold is the least energy that an electron has to bring for the parts at rest, with no barrier or resonance calculated, and a negative one means that the step gives out energy. Single points in PySCF, in a triple-zeta basis with diffuse functions (quadruple zeta for CCSD(T)), on ωB97X-D3(BJ) structures, with a shared spin–orbit shift and, unless the value is vertical, zero-point energy. A member may never have been made. Each ion has the lowest form that any start reached. Other isomers weren't searched for, and may lie lower. Thresholds of attachment aren't checked against measurements."], "members": [{"member": "e⁻ + AsH2(tBu) → AsH(tBu)⁻ + H (X = H)", "ωB97M-V": 2.01, "PBE0-D3(BJ)": 2.0, "r²SCAN-D4": 2.0, "B2GP-PLYP-D3(BJ)": 2.0, "CCSD(T)": 1.97}, {"member": "e⁻ + AsMe2(tBu) → AsMe(tBu)⁻ + CH3 (X = Me)", "ωB97M-V": 1.92, "PBE0-D3(BJ)": 1.94, "r²SCAN-D4": 1.74, "B2GP-PLYP-D3(BJ)": 1.89, "CCSD(T)": 1.84}, {"member": "e⁻ + As(tBu)Cl2 → As(tBu)Cl⁻ + Cl (X = Cl)", "ωB97M-V": 1.99, "PBE0-D3(BJ)": 2.09, "r²SCAN-D4": 2.09, "B2GP-PLYP-D3(BJ)": 2.0, "CCSD(T)": 1.9}], "agreement": {"margin": 0.05, "all methods": {"on_each_member's_sign": {"agree": 3, "disagree": 0}, "on_each_pair's_order": {"agree": 2, "disagree": 1}}, "PBE0-D3(BJ) against ωB97M-V": {"on_each_member's_sign": {"agree": 3, "disagree": 0}, "on_each_pair's_order": {"agree": 2, "disagree": 0, "too_close_to_tell": 1}, "mean_difference": 0.0367, "mean_absolute_difference_as_percent_of_the_mean_size": 2.2, "mean_absolute_difference_in_changes_between_members_as_percent_of_their_mean_size": 122.2}, "r²SCAN-D4 against ωB97M-V": {"on_each_member's_sign": {"agree": 3, "disagree": 0}, "on_each_pair's_order": {"agree": 2, "disagree": 0, "too_close_to_tell": 1}, "mean_difference": -0.03, "mean_absolute_difference_as_percent_of_the_mean_size": 4.9, "mean_absolute_difference_in_changes_between_members_as_percent_of_their_mean_size": 311.1}, "B2GP-PLYP-D3(BJ) against ωB97M-V": {"on_each_member's_sign": {"agree": 3, "disagree": 0}, "on_each_pair's_order": {"agree": 2, "disagree": 0, "too_close_to_tell": 1}, "mean_difference": -0.01, "mean_absolute_difference_as_percent_of_the_mean_size": 0.8, "mean_absolute_difference_in_changes_between_members_as_percent_of_their_mean_size": 44.4}, "CCSD(T) against ωB97M-V": {"on_each_member's_sign": {"agree": 3, "disagree": 0}, "on_each_pair's_order": {"agree": 2, "disagree": 0, "too_close_to_tell": 1}, "mean_difference": -0.07, "mean_absolute_difference_as_percent_of_the_mean_size": 3.5, "mean_absolute_difference_in_changes_between_members_as_percent_of_their_mean_size": 55.6}}}]}